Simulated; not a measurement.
{"formula": "TiVCr", "space_group": "I4mm", "property": "relaxed structure and formation energy", "method": {"name": "r²SCAN", "program": "dft", "known_error": "On magnetic metals in our tests, it missed measured formation enthalpies by 0.08 eV per atom and volumes by 2% on average. Its competing phases and elements may have used any of our builds. Put on one zero, their energies agreed within 0.13 meV per atom in nine of ten, but about one magnetic run in fifty ended in another state."}, "notes": ["A learned potential took the relaxation's first steps, and DFT finished it. No distortion of lower symmetry was looked for, except any that an order of spins or orbitals brings, so the crystal may be unstable against one.", "The hull is built from a list of measured and predicted phases of these elements, in the same method. Most of those were relaxed by a learned potential and then loosely by DFT, which in a few left the potential's cell as it was.", "In our tests the cohesive energies of 22 transition metals missed by 0.4 eV per atom on average, and a compound carries its elements' errors in proportion.", "The states at the Fermi level are averaged over about 0.1 eV.", "The formation energy is relative to ω-Ti (lower in r²SCAN than its usual form), bcc V and antiferromagnetic bcc Cr.", "r²SCAN puts the magnetic metals Cr, Fe and Co too low in energy beside many of their compounds, so one that has been made can seem unstable, most of all where that element is among its competing phases. In our tests, the formation energies of CoSb, Co₂P, Zr₂Co, HfCo₂, FeGe, FeSi and Cr₃Si lay about 0.1 to 0.2 eV per atom above measured ones, but those of Pt's alloys with Cr or Fe (CrPt₃, FePt, FePt₃ and Fe₃Pt) lay about as far below.", "r²SCAN can give a metal moments that are too large, or that the real one lacks, and can choose the wrong order."], "values": {"formation_energy_eV_per_atom": 0.052, "energy_above_hull_meV_per_atom": 60, "cohesive_energy_eV_per_atom": 4.23, "band_gap_eV": 0.0, "states_at_fermi_level_per_eV_per_atom": 0.91, "unenhanced_sommerfeld_coefficient_mJ_per_K2_per_mol_of_atoms": 2.14, "density_g_per_cm3": 5.77, "volume_Å3_per_atom": 14.48, "magnetic_order": "antiferromagnetic", "kind_of_order_is_decided_in_this_method": true, "net_moment_μB_per_formula_unit": 0.0, "dimensions_of_bonding": 3, "is_polar": true, "nearest_neighbours_Å": {"V–Cr": 2.52, "Ti–Cr": 2.7}, "neighbours": {"Ti": "5 Cr (4 at 2.70 and 1 at 3.03 Å), 5 V (4 at 2.77 and 1 at 2.93 Å) and 4 Ti at 3.05 Å", "V": "4 Cr at 2.52 Å, 5 Ti (4 at 2.77 and 1 at 2.93 Å) and 4 V at 3.05 Å", "Cr": "4 V at 2.52 Å, 5 Ti (4 at 2.70 and 1 at 3.03 Å) and 4 Cr at 3.05 Å"}, "lowest_mixture_of_other_formulas": [{"formula": "TiV2", "space_group": "I4/mmm", "share_of_atoms": 0.5, "formation_energy_eV_per_atom": -0.016, "structure_is_from": "Alexandria"}, {"formula": "Cr", "share_of_atoms": 0.333}, {"formula": "Ti", "share_of_atoms": 0.167}], "energy_above_that_mixture_meV_per_atom": 60}, "structure": {"cell": {"a": 3.052, "c": 9.322}, "sites": [["Ti", "2a", 0, 0, 0], ["V", "2a", 0, 0, 0.3139], ["Cr", "2a", 0, 0, 0.6747]], "relaxed_in": "r²SCAN", "before_relaxation": {"source": "a calculated one from the Alexandria database", "space_group": "Cm", "cell": {"a": 4.28, "b": 4.194, "c": 5.03, "beta": 112.57}, "sites": [["Ti", "2a", 0, 0, 0], ["V", "2a", 0.325, 0, 0.6187], ["Cr", "2a", 0.6733, 0, 0.3456]]}}, "notes_on_the_results": {"notes": ["The crystal's relaxation began in space group Cm with 3 atoms in the primitive cell, and ended within 0.03 Å of the higher symmetry of space group I4mm.", "Another structure of this formula, one built by analogy with a form of TiCrMn, in space group Amm2, lies 23 meV per atom above the crystal."]}, "run_times": {"relaxation_and_ground_state": ["The learned potential PET-OMat, first guess at the structure, which DFT may not use (3 atoms): 6 s on 4 vCPUs (AMD EPYC).", "r²SCAN single point, 4 runs (3 atoms, spin-polarised): from 32 s (243 k-points) to 5.3 min (972 k-points, light settings) on 4 vCPUs (Intel Xeon), summing to 14 min.", "r²SCAN relaxation, 6 runs (spin-polarised): from 21 s (6 atoms, 432 k-points, 5 steps) to 89 s (3 atoms, 5,600 k-points, 5 steps) on 16 vCPUs (Intel Xeon), summing to 4.5 min.", "r²SCAN relaxation (3 atoms, 980 k-points, 9 steps): 38 s on 4 vCPUs (Intel Xeon).", "r²SCAN single point, 15 runs: from 14 s (3 atoms, 1,125 k-points, light settings) to 78 s (6 atoms, 576 k-points, spin-polarised, light settings) on 4 vCPUs (Intel Xeon), summing to 9.1 min.", "r²SCAN single point, 4 runs (spin-polarised, light settings): from 24 s to 62 s (both of those: 6 atoms, 576 k-points) on 16 vCPUs (Intel Xeon), summing to 2.4 min.", "r²SCAN single point with band energies (6 atoms, 1,014 k-points, bands at 234 k-points, spin-polarised): 18 s on 16 vCPUs (Intel Xeon).", "Together these used 3.5 vCPU-hours."]}}